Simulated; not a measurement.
{"formula": "W10GeSi5", "space_group": "I422", "property": "Bader charges", "method": {"name": "r²SCAN, with Bader's analysis of the density", "program": "our DFT code", "known_error": "In our tests on over 100 crystals, our DFT code's and VASP's mean charges of an element differed by 0.01 e in the median, and by about 0.3 e at most, in perchlorates, where our DFT code's match a calculation with all the electrons."}, "notes": ["Sites are numbered by element in the order of the structure's list, and are given only where an element's atoms differ by 0.05 e or more.", "A Bader charge is not an oxidation state: in a salt it's usually smaller, and in an alloy it also counts how the atoms share the space.", "Our own script averages the atoms' charges, and gives any maximum of the density on a bond between two like atoms of a non-metal or metalloid to those atoms.", "Electrons between the atoms, as in an electride, count as an atom's unless the density has a maximum there.", "The values leave out spin–orbit coupling."], "values": {"mean_charges_e": {"W": 0.31, "Ge": -0.71, "Si": -0.47}, "charges_of_unlike_sites_e": {"W1": 0.24, "W2": 0.32, "Si1": -0.51, "Si2": -0.46}, "mean_basin_volumes_Å3": {"W": 15.0, "Ge": 14.0, "Si": 13.3}}, "structure": {"cell": {"a": 9.657, "c": 4.953}, "sites": [["W", "4c", 0, 0.5, 0], ["W", "16k", 0.0761, 0.2267, 0.7476], ["Ge", "2a", 0, 0, 0], ["Si", "2b", 0, 0, 0.5], ["Si", "8j", 0.3321, 0.8321, 0.25]], "relaxed_in": "r²SCAN", "starting_structure": "a calculated one from the Alexandria database"}, "ground_state": {"method": "r²SCAN", "program": "our DFT code", "energy_above_hull_meV_per_atom": 68, "magnetic_order": "none"}, "run_times": {"this_property": ["Our DFT code, r²SCAN single point with Bader charges (16 atoms, 375 k-points): 1.7 min on 4 vCPUs (Intel Xeon)."]}}